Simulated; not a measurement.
{"formula": "Mg2NF", "space_group": "I4_1/amd", "property": "large polarons", "method": {"name": "r²SCAN, by Fröhlich's model and Feynman's solution of it, from the band masses, the Born charges and the vibrations at Γ", "program": "dft", "known_error": "In our tests on six simple semiconductors and halides, the electrons' coupling lay within 20% of the value that follows from measurements in five (listed by Devreese, arXiv:cond-mat/0004497) and was half of it in CuCl (whose measured phonon we took from memory), and holes, edges of d or f bands and compounds of Pb, Bi or Po weren't tested."}, "notes": ["Masses are in electron masses, at the polar phonons' energy from each band edge, and α is the Fröhlich coupling. The model leaves out short-range forces, which can trap a carrier whatever its α.", "Here k is in the reciprocal vectors of the cell that is given.", "The remaining notes are on the crystal's structure and ground state.", "The gap in r²SCAN is typically 20 to 30% too narrow, by our tests."], "values": {"electron_frohlich_coupling": 1.55, "electron_polaron_binding_meV": 107, "electron_polaron_mass_m_e": 0.42, "hole_frohlich_coupling": 3.89, "hole_polaron_binding_meV": 284, "hole_polaron_mass_m_e": 5.5, "mean_longitudinal_polar_phonon_meV": 68}, "structure": {"origin_choice": 2, "cell": {"a": 4.173, "c": 10.054}, "sites": [["Mg", "8e", 0, 0.25, 0.0874], ["N", "4a", 0, 0.75, 0.125], ["F", "4b", 0, 0.25, 0.375]], "relaxed_in": "r²SCAN", "starting_structure": "a calculated one from the Materials Project"}, "ground_state": {"method": "r²SCAN", "program": "dft", "energy_above_hull_meV_per_atom": 4, "magnetic_order": "none"}, "notes_on_the_results": {"notes": ["ε∞ is 3.43 and ε₀ is 10.2, and 1/ε∞ − 1/ε₀, as a mean over directions, is 0.192. The longitudinal polar modes that screen most lie between 42 and 87 meV.", "Electrons, at Γ: the conductivity mass is 0.32, and α uses ⟨√m⟩² = 0.31. Summed over the polar modes, α is 1.55, and with a mean phonon of 68 meV the length √(ħ/2mω) is 13.4 Å. The polaron is bound by 107 meV, and its mass is 0.42.", "Holes, at a point near k = (0.19, 0.19, 0): the conductivity mass is 1.8, and α uses ⟨√m⟩² = 2.0. Summed over the polar modes, α is 3.89, and with a mean phonon of 69 meV the length √(ħ/2mω) is 5.2 Å. The polaron is bound by 284 meV, and its mass is 5.5. With the band's anisotropy, the coupling adds to the polaron's mass, to first order, as α = 4.87 would in a round band. By direction and band, the masses run from about 0.84 to 4.0 or more, so one mass stands for them only roughly. So heavy a carrier, with so short a length, may really be a small polaron, which this model doesn't describe.", "Each band within 0.12 eV of an edge is calculated out to 0.4 Å⁻¹ from it, and interpolated smoothly between the calculated directions. The conductivity mass is from the carriers' mean squared speed in those bands, by Boltzmann's weights. Their kT is set to two fifths of the phonons' energy, so that a parabolic band's current would be carried at that energy.", "For the coupling and the range of masses, a band is taken as a parabola in each direction, which understates α and the polaron's mass where it flattens further out. Where it doesn't reach the phonons' energy, the parabola is fitted where it comes nearest to that, and is rough. In the coupling, a split-off band counts by its Boltzmann factor at 300 K, or is left out if it's over 0.04 eV away and flat in some direction. A polaron's mass is the conductivity mass times the factor that Feynman's whole solution gives for the ellipsoid that best fits its band."]}, "run_times": {"this_property": ["r²SCAN DFPT Γ-point phonons, permittivity and Born charges with their ground state (8 atoms, 200 k-points, further k-points of its own for the field's response): 12 s on 16 vCPUs (AMD EPYC).", "r²SCAN single point with band energies, 4 runs (8 atoms, 128 k-points): from 4 s (bands at 1 k-point) to 36 s (bands at 169 k-points) on 4 vCPUs, summing to 52 s.", "Together these used 6.7 vCPU-minutes."]}}